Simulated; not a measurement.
{"formula": "BaZnCr2O8", "space_group": "R-3", "property": "relaxed structure and formation energy", "method": {"name": "r²SCAN", "program": "dft", "known_error": "On oxides and halides in our tests, it missed measured formation enthalpies by 0.07 eV per atom and volumes by 1% on average. Its competing phases and elements may have used any of our builds. Put on one zero, their energies agreed within 0.13 meV per atom in nine of ten, but about one magnetic run in fifty ended in another state."}, "notes": ["A learned potential took the relaxation's first steps, and DFT finished it. No distortion of lower symmetry was looked for, except any that an order of spins or orbitals brings, so the crystal may be unstable against one.", "The hull is built from a list of measured and predicted phases of these elements, in the same method. Most of those were relaxed by a learned potential and then loosely by DFT, which in a few left the potential's cell as it was.", "In our tests the cohesive energies of 22 transition metals missed by 0.4 eV per atom on average, and a compound carries its elements' errors in proportion.", "A label such as O1 counts that element's sites, in the structure's order.", "Our list of phases has no other structure of this formula, so none was compared.", "In a chromate or an alkali metal's vanadate, the gap in r²SCAN can be too wide, as four were by 15 to 23% in our tests."], "structure": {"cell": {"a": 5.033, "c": 21.864}, "sites": [["Ba", "3a", 0, 0, 0], ["Zn", "3b", 0, 0, 0.5], ["Cr", "6c", 0, 0, 0.2437], ["O", "6c", 0, 0, 0.3188], ["O", "18f", 0.0143, 0.3613, 0.8889]], "relaxed_in": "r²SCAN", "before_relaxation": {"source": "a calculated one from the Alexandria database", "space_group": "R-3", "cell": {"a": 5.118, "c": 22.423}, "sites": [["Ba", "3a", 0, 0, 0], ["Zn", "3b", 0, 0, 0.5], ["Cr", "6c", 0, 0, 0.2436], ["O", "6c", 0, 0, 0.3179], ["O", "18f", 0.0137, 0.3632, 0.8888]]}}, "values": {"formation_energy_eV_per_atom": -2.149, "energy_above_hull_meV_per_atom": 29, "cohesive_energy_eV_per_atom": 4.92, "band_gap_eV": 2.91, "gap_is_direct": false, "least_direct_gap_eV": 2.95, "density_g_per_cm3": 4.51, "volume_Å3_per_atom": 13.32, "magnetic_order": "none", "dimensions_of_bonding": 3, "is_polar": false, "nearest_neighbours_Å": {"Cr–O": 1.64, "Zn–O": 2.08, "Ba–O": 2.92}, "neighbours": {"Ba": "12 O (6 at 2.92 and 6 at 3.01 Å) [BaO₁₂ cuboctahedron]", "Zn": "6 O at 2.08 Å [ZnO₆ octahedron]", "Cr": "4 O at 1.64 Å [CrO₄ tetrahedron]", "O1": "1 Cr at 1.64 Å and 3 Ba at 2.92 Å", "O2": "1 Cr at 1.64 Å, 1 Zn at 2.08 Å (Cr–O–Zn 129°) and 1 Ba at 3.01 Å"}, "shortest_distances_of_other_pairs_Å": {"Zn–Cr": 3.36, "Ba–Cr": 3.5}, "lowest_mixture_of_other_formulas": [{"formula": "BaCrO4", "space_group": "Pnma", "share_of_atoms": 0.5, "formation_energy_eV_per_atom": -2.583, "structure_is_from": "the Materials Project"}, {"formula": "ZnCrO4", "space_group": "Cmcm", "share_of_atoms": 0.5, "formation_energy_eV_per_atom": -1.774, "structure_is_from": "the Materials Project"}], "energy_above_that_mixture_meV_per_atom": 29}, "notes_on_the_results": {"notes": ["Through its 12 O, Ba shares edges with 6 Ba and 6 Cr, and corners with 6 Zn. Through its 6 O, Zn shares corners with 6 Ba and 6 Cr. Through its 4 O, Cr shares edges with 3 Ba, and corners with 3 Zn.", "The formation energy is relative to bcc Ba, hcp Zn, antiferromagnetic bcc Cr and O₂ molecules.", "No moments survive from a start with parallel spins.", "The band gap is indirect, from the zone-boundary point k = (0, 0.5, 1) to a point near k = (0.67, −0.33, 0.07). The least direct gap lies at a point near k = (0.61, −0.4, 0.81). Here k is in the reciprocal axes of the conventional cell."]}, "run_times": {"relaxation_and_ground_state": ["The learned potential PET-OMat, first guess at the structure, which DFT may not use (12 atoms): 12 s on 4 vCPUs (AMD EPYC).", "r²SCAN single point, 2 runs (12 atoms): 13 s (64 k-points, spin-polarised) and 15 s (256 k-points) on 4 vCPUs (AMD EPYC).", "r²SCAN relaxation (12 atoms, 64 k-points, 7 steps): 13 s on 4 vCPUs (AMD EPYC).", "r²SCAN single point with band energies, 3 runs (12 atoms, 81 k-points): from 11 s (bands at 38 k-points) to 16 s (bands at 69 k-points) on 4 vCPUs (AMD EPYC), summing to 38 s.", "Together these used 6.1 vCPU-minutes."]}}